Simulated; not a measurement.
{"formula": "Pr2(HPO3)3·H2O", "space_group": "P2_1/c", "property": "point defect", "of": {"defect": "Cl on O's site", "site": ["O", "4e", 0.3447, 0.1165, 0.7973]}, "method": {"name": "HSE06 supercell at one k-point, with the atoms held where r²SCAN left them after a search in PBEsol, and corrected for its size", "program": "VASP 6.6.1, with our DFT code for the band gap and the permittivities, and pydefect 0.10.1 for the correction", "known_error": "Twenty donors' levels were 0.13 eV from measured ones on average, but the eight deeper than 0.1 eV were 0.3 off and the worst 1.2."}, "notes": ["Only the nearest neighbours are listed, so longer bonds may be left out.", "The remaining notes are on the crystal's structure and ground state.", "Pr is calculated as trivalent, with its 4f electrons held in the core, so their moment and levels are left out. Its PAW file is pslibrary's, regenerated with an added f projector that was set by agreement with VASP.", "The gap in r²SCAN is usually too narrow, but the 4f levels that are left out, above all Pr's and Tb's, can really lie inside a wide gap, and make the real one narrower still."], "caution": "Some of these results are doubtful; see the notes after them.", "structure": {"cell": {"a": 9.634, "b": 8.048, "c": 13.611, "beta": 113.51}, "sites": [["Pr", "4e", 0.0903, 0.2129, 0.4619], ["Pr", "4e", 0.317, 0.0791, 0.2676], ["H", "4e", 0.1439, 0.7453, 0.3339], ["H", "4e", 0.2784, 0.0713, 0.8298], ["H", "4e", 0.3053, 0.7294, 0.5213], ["H", "4e", 0.3603, 0.0307, 0.7515], ["H", "4e", 0.5026, 0.6077, 0.4794], ["P", "4e", 0.0446, 0.6159, 0.3289], ["P", "4e", 0.2678, 0.6953, 0.1001], ["P", "4e", 0.4447, 0.2489, 0.0542], ["O", "4e", 0.0571, 0.1682, 0.1142], ["O", "4e", 0.0609, 0.0885, 0.2895], ["O", "4e", 0.1398, 0.0362, 0.8797], ["O", "4e", 0.1444, 0.5641, 0.0446], ["O", "4e", 0.1924, 0.6718, 0.6435], ["O", "4e", 0.3362, 0.1894, 0.1052], ["O", "4e", 0.3447, 0.1165, 0.7973], ["O", "4e", 0.3431, 0.1557, 0.4529], ["O", "4e", 0.4115, 0.6185, 0.181], ["O", "4e", 0.4179, 0.6597, 0.8707]], "relaxed_in": "r²SCAN", "starting_structure": "a measured one from the Crystallography Open Database"}, "values": {"host_band_gap_eV": 7.43, "stable_charges": [1, -1], "transition_levels": [{"charges": "+1/-1", "above_valence_band_eV": 4.81, "below_conduction_band_eV": 2.62}]}, "ground_state": {"method": "r²SCAN", "program": "our DFT code", "energy_above_hull_meV_per_atom": 29, "magnetic_order_without_4f_moments": "none"}, "notes_on_the_results": {"notes": ["Charges from +1 to −1 were calculated, in a supercell of 160 atoms whose images lie 12.6 Å apart. There, at one mean-value k-point, away from Γ, VASP relaxed twelve defect structures with PBEsol, and then, with r²SCAN, the best at each charge that the defect held. A relaxation stops, often at its first step in the second functional, once it is predicted to gain under 4 meV more in the first or 8 meV in the second, and that gain is counted. One that runs out of steps may have up to 50 meV left. The size correction (after Kumagai and Oba) uses a static permittivity of 6.5 to 7.5 by axis. Of three sites it is on the one that is lowest at a charge of +1, by 0.70 and 0.78 eV in PBEsol. Its other charges were started only there, and on another site its levels may differ. Of the ten sites that O has, only three were calculated.", "VASP then ran HSE06 on three of the defect's structures and on the perfect cell, with the atoms held. Those are the states that were stable in r²SCAN or might become so, and the hybrid hasn't tested any other charge. The valence-band top is the perfect cell's highest level, moved by r²SCAN's step from its k-point to the true top, and the gap of 7.4 eV is HSE06's by our DFT code. The 4f electrons of Pr are held in the core, so any band edge, level or trapping that they would bring is left out.", "As the Fermi level rises through the gap, the defect's charge goes from +1 to −1. (+1/−1) lies 4.81 eV above the valence-band top and 2.62 eV below the conduction-band bottom. It takes more than one electron at once (negative U), and there the charge 0 lies 1.13 eV higher.", "Counting from the valence-band top, the study from r²SCAN's energies, in the same gap, has (+1/−1) at 4.71 eV.", "At a charge of +1, it has 2 H at 1.79 to 1.84 Å, where O had 2 H at 0.98 Å, and lies 0.4 Å off the site, and one H atom has moved 1.1 Å away from the defect's site. At a charge of −1, it has 1 H at 1.58 Å, where O had 2 H at 0.98 Å, and lies 0.4 Å off the site, and one H atom has moved 2.4 Å off its site.", "HSE06 often makes so wide a gap too narrow, by a few tenths of an eV or, in the widest, by over 2 eV, so levels may lie further from one edge or both than is given, and one just inside the true gap may be missed."]}, "run_times": {"this_property": ["Our DFT code, r²SCAN single point (80 atoms, 12 k-points): 16 s on 16 vCPUs (Intel Xeon).", "Our DFT code, HSE06 single point with band energies (80 atoms, 9 k-points, bands at 2 k-points): 4.7 min on 32 vCPUs (Intel Xeon).", "Our DFT code, r²SCAN single point with band energies (80 atoms, 24 k-points, bands at 4 k-points): 43 s on 16 vCPUs (Intel Xeon).", "Our DFT code, r²SCAN DFPT Γ-point phonons, permittivity and Born charges with their ground state (80 atoms, 12 k-points): 75 min on 16 vCPUs (AMD EPYC).", "pydefect, finite-size charge corrections, 13 runs: 2 to 3 s each on 4 vCPUs (AMD EPYC), summing to 37 s.", "Its runs, timed or not, include those on the perfect crystal, and the semilocal search for the defect's structures."]}}